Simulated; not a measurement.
{"formula": "SrNb2S4", "space_group": "Pbcm", "property": "spin–orbit splittings at the band edges", "method": {"name": "r²SCAN with spin–orbit coupling", "program": "dft", "known_error": "In our tests on 11 semiconductors with no atom heavier than tellurium, r²SCAN's split-off energies were typically 5% under the measured ones (in Carrier and Wei, arXiv:cond-mat/0403409), while its gaps are usually too narrow, and its spin splittings have had only one test against measurement (Sakano et al., arXiv:1205.3005)."}, "notes": ["The bands, and so the gap, were made self-consistent with spin–orbit coupling, with no atom moved.", "The crystal has an inversion, which with time reversal keeps every level twofold, so no band's spins are split.", "Coordinates of k are in the reciprocal axes of the conventional cell."], "structure": {"cell": {"a": 5.887, "b": 14.852, "c": 6.786}, "sites": [["Sr", "4d", 0.1886, 0.0027, 0.25], ["Nb", "4c", 0.3355, 0.25, 0], ["Nb", "4d", 0.1684, 0.7504, 0.25], ["S", "4d", 0.4924, 0.6459, 0.25], ["S", "4d", 0.5051, 0.8548, 0.25], ["S", "8e", -0.0004, 0.1451, 0.5006]], "relaxed_in": "r²SCAN", "starting_structure": "a guess, made by putting other elements into another crystal's structure, and relaxing or resizing it with learned potentials"}, "values": {"r²SCAN_gap_without_the_coupling_eV": 0.79, "r²SCAN_gap_with_the_coupling_eV": 0.79, "valence_top_at": "Γ", "conduction_bottom_at": "near k = (0, 0, 0.48)", "valence_spin_splitting_meV": 0, "valence_spin_splitting_coefficient_α_eV_Å": 0, "conduction_spin_splitting_meV": 0, "conduction_spin_splitting_coefficient_α_eV_Å": 0}, "ground_state": {"method": "r²SCAN", "program": "dft", "energy_above_hull_meV_per_atom": 0, "magnetic_order": "none"}, "notes_on_the_results": {"notes": ["Without the coupling, neither edge is a threefold level that lies clear of the other bands, so no split-off energy is given.", "The remaining notes are on the crystal's structure and ground state.", "At its size, the gap in r²SCAN is typically 20 to 40% too narrow, by our tests, and can be under half the real one."]}, "run_times": {"this_property": ["r²SCAN+SOC single point with band energies (28 atoms, 24 k-points, with a search for the band edges over many further k-points): 60 s on 16 vCPUs (AMD EPYC)."]}}